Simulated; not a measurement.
{"material": "amorphous Ta₇₇Al₂₃ oxide", "nominal_atomic_percent": {"Al": 7.03, "O": 69.42, "Ta": 23.55}, "how_its_cells_were_made": "The learned potential PET-MAD-S 1.6 cooled 6 melts of about 98 atoms (starting temperature 4100 to 4400 K) at 91 to 97 K/ps, with its pressure corrected to DFT's, to 45% of their starting temperature, and then to 300 K in a few ps. VASP, in r²SCAN+rVV10 without spin, then relaxed each glass's atoms and volume at 0 K. Springs kept the hot anions from pairing. So fast a quench leaves more disorder than a real glass has, and the composition may really crystallise or unmix.", "cell": "Number 6 of 6. One cell's values scatter about the glass's.", "atoms_in_the_cell": {"Al": 7, "O": 68, "Ta": 23}, "structure": {"method": "A learned potential's quench, last relaxed in r²SCAN+rVV10 by our DFT code.", "cubic_cell_side_angstrom": 11.096, "positions_angstrom": {"Al": [[6.67, 8.62, 1.91], [9.85, 4.51, 10.75], [10.51, 2.8, 1.97], [7.91, 2.22, 6.35], [9.99, 3.51, 5.08], [10.81, 8.58, 4.42], [10.98, 1.11, 6.97]], "O": [[5.26, 7.84, 9.26], [8.79, 2.96, 1.84], [5.64, 0.27, 0.12], [5.24, 10.23, 7.69], [1.8, 10.57, 7.92], [5.12, 6.39, 3.56], [9.74, 5.62, 1.0], [9.65, 2.04, 6.33], [1.13, 1.14, 5.57], [5.72, 5.05, 5.99], [8.31, 4.14, 10.03], [3.1, 7.97, 2.94], [0.81, 3.89, 1.99], [5.61, 9.72, 2.92], [7.02, 1.34, 9.27], [2.47, 3.77, 8.05], [9.51, 8.29, 5.58], [2.15, 10.8, 3.84], [4.43, 0.55, 4.08], [3.84, 1.41, 9.36], [0.66, 3.7, 5.65], [3.14, 5.97, 5.53], [3.77, 2.07, 1.18], [8.15, 6.19, 7.79], [3.34, 3.42, 5.32], [10.45, 10.55, 7.1], [9.01, 0.8, 10.98], [3.17, 4.98, 2.95], [6.37, 3.06, 0.4], [1.75, 0.76, 10.83], [7.32, 3.39, 7.57], [7.94, 6.18, 4.84], [0.06, 1.04, 1.69], [10.46, 2.22, 3.79], [6.63, 8.09, 6.4], [8.05, 3.51, 5.11], [9.67, 4.82, 6.45], [7.61, 9.7, 9.12], [5.5, 3.5, 3.46], [3.68, 1.08, 6.59], [3.88, 5.0, 0.62], [5.15, 4.01, 9.26], [3.35, 10.3, 1.43], [3.64, 9.95, 9.83], [7.39, 5.13, 2.33], [7.8, 7.8, 2.97], [5.58, 7.43, 1.23], [7.54, 9.6, 0.79], [10.43, 7.38, 3.23], [10.18, 7.97, 8.17], [9.94, 4.7, 3.7], [3.25, 8.18, 7.55], [3.08, 6.09, 9.26], [3.07, 7.53, 0.4], [10.59, 10.23, 3.83], [10.67, 10.33, 9.99], [0.05, 1.62, 8.69], [2.13, 3.53, 10.86], [2.23, 2.19, 3.22], [10.6, 2.95, 0.04], [10.62, 5.29, 9.37], [6.73, 1.09, 5.77], [0.9, 6.06, 7.04], [7.61, 9.99, 4.5], [1.43, 8.35, 9.38], [1.18, 8.45, 5.38], [7.04, 1.38, 2.88], [4.03, 9.12, 5.11]], "Ta": [[3.56, 0.03, 8.16], [0.42, 0.66, 3.48], [4.65, 4.82, 4.43], [11.03, 1.15, 10.49], [1.97, 4.61, 6.46], [7.03, 3.31, 2.12], [7.62, 5.04, 6.34], [3.2, 8.01, 9.71], [3.36, 4.34, 9.71], [6.3, 8.81, 8.13], [2.87, 7.88, 5.82], [0.13, 9.53, 8.46], [2.91, 1.55, 4.91], [10.16, 6.11, 7.83], [2.58, 3.58, 1.69], [7.47, 10.95, 10.61], [3.73, 0.55, 0.11], [6.84, 3.16, 9.57], [6.37, 0.28, 4.14], [9.18, 6.03, 2.72], [4.05, 6.59, 1.8], [3.66, 9.75, 3.19], [7.84, 8.14, 4.91]]}}, "density": {"method": "The volume that VASP's r²SCAN+rVV10 gave after the learned potential's quench.", "known_error": "It was 4% from the measured density (root mean square) in 45 oxide glasses and dense films.", "g_per_cm3": 6.61}, "thermal_conductivity": {"method": "Calculated by the harmonic theory of Allen and Feldman, in r²SCAN+rVV10 without spin, by our plane-wave PAW DFT code. That relaxed the cell's atoms again at its volume, to 0.003 eV/Å, and found its force constants by perturbation theory, at 500 eV and Γ. They were interpolated to 4×4×4 wavevectors, with the long-ranged forces of the Born charges. A mode's diffusivity sums its couplings to the others by the heat flux, and we gave that sum's delta function a Gaussian's standard deviation of 1.2 meV, which is four spacings of the lower half of the modes. The modes have Bose–Einstein statistics, and the structure is frozen at every temperature. Anharmonicity, the long free paths of sound waves, any electrons' heat and a film's interfaces are left out.", "known_error": "It usually reads low, and it failed its check on films. For about 55 bulk oxide glasses at room temperature, it gave a median 0.8 of the measured value, and 0.65 to 1.1 for eight in ten. About a quarter of those were measured as diffusivities, which we multiplied by our own heat capacities. For 19 oxide and nitride films the median was 0.8 too, but that range was 0.5 to 1.6, and it predicted the changes between one laboratory's films no better than assuming none. In–Zn and In–Ga–Zn oxides read 0.45 to 0.75, and no oxide of Hf or Zr could be checked. Other temperatures are nearly unchecked, and the cold values can be much lower still, as Si₃N₄'s was at 100 K.", "at_300_k_w_per_m_k": 0.637, "along_x_y_and_z_at_300_k_w_per_m_k": [0.622, 0.617, 0.672], "by_temperature_w_per_m_k": {"100 K": 0.339, "150 K": 0.453, "200 K": 0.533, "250 K": 0.593, "300 K": 0.637, "400 K": 0.696, "500 K": 0.731, "600 K": 0.753}}, "dielectric_response": {"method": "Perturbation theory in r²SCAN+rVV10 by our DFT code, on a shifted 2×2×2 mesh, with the ions' part from the harmonic modes at Γ. One soft mode can dominate that part in a cell.", "known_error": "These weren't themselves checked against measurements. In 356 oxide cells both constants were a median 2% above those of a method in VASP, whose static constant erred by about 25% against measured oxides. That one was 1.6 to 1.8 times too high for five of nine films with much La or Zr, and only 0.4 to 0.6 of the four highest measured constants, those of Nb₂O₅, SrTa₂O₆, LaLuO₃ and a bismuth borate.", "electronic_dielectric_constant": 3.78, "static_dielectric_constant": 13.4, "mean_born_charges_e": {"Al": 3.34, "O": -2.28, "Ta": 5.73}}, "run_times": ["r²SCAN+rVV10 relaxation, perturbation theory with a field and Allen–Feldman sums in our DFT code (98 atoms): 468 s on 16 vCPUs (AMD EPYC)."]}